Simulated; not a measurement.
{"formula": "LaPd5Sn2", "space_group": "Immm", "property": "relaxed structure and formation energy", "method": {"name": "r²SCAN", "program": "dft", "known_error": "On alloys and other crystals with few anions or none in our tests, it missed measured formation enthalpies by 0.05 eV per atom and volumes by 1.5% on average. Its competing phases and elements may have used any of our builds. Put on one zero, their energies agreed within 0.13 meV per atom in nine of ten, but about one magnetic run in fifty ended in another state."}, "notes": ["A learned potential took the relaxation's first steps, and DFT finished it. No distortion of lower symmetry was looked for, except any that an order of spins or orbitals brings, so the crystal may be unstable against one.", "The values with spin–orbit coupling rest on a further run, with no atom moved. All the others leave it out.", "The hull is built from a list of measured and predicted phases of these elements, in the same method. Most of those were relaxed by a learned potential and then loosely by DFT, which in a few left the potential's cell as it was.", "In our tests the cohesive energies of 22 transition metals missed by 0.4 eV per atom on average, and a compound carries its elements' errors in proportion.", "The states at the Fermi level are averaged over about 0.1 eV.", "A label such as Pd1 counts that element's sites, in the structure's order.", "The formation energy is relative to double hcp La, fcc Pd (ferromagnetic in r²SCAN, unlike the real metal; the moments lower that metal by about 10 meV per Pd atom) and grey Sn.", "Our list of phases has no other structure of this formula, so none was compared.", "r²SCAN puts grey tin, the reference for Sn, about 0.1 eV per atom too far below white tin, the metal (against the real difference in Mehl et al., arXiv:2010.07168). So a metal's formation energy can be about 0.1 eV too high for each Sn atom, as our fit to measured intermetallics also finds, with a wide scatter. That changes its energy above the hull only where elemental Sn is a competing phase."], "structure": {"cell": {"a": 4.317, "b": 5.82, "c": 12.571}, "sites": [["La", "2a", 0, 0, 0], ["Pd", "2d", 0.5, 0, 0.5], ["Pd", "8l", 0, 0.2345, 0.3833], ["Sn", "4j", 0.5, 0, 0.2859]], "relaxed_in": "r²SCAN", "before_relaxation": {"source": "a calculated one from the Alexandria database", "space_group": "Immm", "cell": {"a": 4.344, "b": 5.835, "c": 12.737}, "sites": [["La", "2a", 0, 0, 0], ["Pd", "2d", 0.5, 0, 0.5], ["Pd", "8l", 0, 0.2369, 0.3839], ["Sn", "4j", 0.5, 0, 0.2866]]}}, "values": {"formation_energy_eV_per_atom": -0.649, "energy_above_hull_meV_per_atom": 79, "cohesive_energy_eV_per_atom": 4.52, "band_gap_eV": 0.0, "states_at_fermi_level_per_eV_per_atom": 0.49, "unenhanced_sommerfeld_coefficient_mJ_per_K2_per_mol_of_atoms": 1.15, "density_g_per_cm3": 9.55, "volume_Å3_per_atom": 19.74, "magnetic_order": "none", "formation_energy_with_spin_orbit_eV_per_atom": -0.644, "band_gap_with_spin_orbit_eV": 0.0, "states_at_fermi_level_with_spin_orbit_per_eV_per_atom": 0.49, "dimensions_of_bonding": 3, "is_polar": false, "nearest_neighbours_Å": {"Pd–Sn": 2.63, "La–Pd": 2.91}, "neighbours": {"La": "10 Pd (2 at 2.91 and 8 at 3.03 Å)", "Pd1": "2 Sn at 2.69 Å, 2 La at 2.91 Å and 8 Pd at 2.95 Å", "Pd2": "3 Sn (1 at 2.63 and 2 at 2.83 Å), 5 Pd at 2.73 to 3.09 Å and 2 La at 3.03 Å", "Sn": "7 Pd (2 at 2.63, 1 at 2.69 and 4 at 2.83 Å)"}, "shortest_distances_of_other_pairs_Å": {"Sn–Sn": 3.73, "La–Sn": 3.96}, "lowest_mixture_of_other_formulas": [{"formula": "La2Pd9Sn3", "space_group": "Cmcm", "share_of_atoms": 0.7, "formation_energy_eV_per_atom": -0.752, "structure_is_by_analogy": true}, {"formula": "Pd2Sn", "space_group": "Pnma", "share_of_atoms": 0.15, "formation_energy_eV_per_atom": -0.528, "structure_is_from": "the Materials Project"}, {"formula": "LaPd3Sn2", "space_group": "Pnma", "share_of_atoms": 0.15, "formation_energy_eV_per_atom": -0.813, "structure_is_by_analogy": true}], "energy_above_that_mixture_meV_per_atom": 79}, "notes_on_the_results": {"notes": ["No lower state came from starting with parallel spins."]}, "run_times": {"relaxation_and_ground_state": ["The learned potential PET-MAD, first guess at the structure, which DFT may not use (8 atoms): 12 s on 4 vCPUs (AMD EPYC).", "r²SCAN single point, 5 runs (8 atoms): from 13 s (64 k-points, spin-polarised) to 33 s (576 k-points) on 4 vCPUs (AMD EPYC), summing to 91 s.", "r²SCAN relaxation (8 atoms, 240 k-points, 5 steps): 9 s on 16 vCPUs (AMD EPYC).", "r²SCAN single point with band energies (8 atoms, 320 k-points, bands at 233 k-points): 12 s on 16 vCPUs (AMD EPYC).", "r²SCAN single point with density of states (8 atoms, 135 k-points, 1,080-point k-mesh for the density of states): 11 s on 16 vCPUs (AMD EPYC).", "r²SCAN+SOC single point with density of states (8 atoms, 135 k-points, 1,080-point k-mesh for the density of states): 30 s on 16 vCPUs (AMD EPYC).", "Together these used 23 vCPU-minutes."]}}